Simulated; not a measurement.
{"formula": "Al8SbAs7", "space_group": "F-43m", "property": "orbital make-up of the electronic states", "method": {"name": "r²SCAN, with Löwdin's projections of the states", "program": "our DFT code", "known_error": "In our tests on 61 crystals, our DFT code and VASP agreed within 0.05 eV on a centre and 1 point on a share nine times in ten, but another choice of orbitals often changes a share by 10 to 60% of itself, and typically moves a centre by 0.1 eV, or by 0.3 for an early metal's d and 0.7 for a metal's p."}, "notes": ["Our DFT code projects the states on free atoms' orbitals, made orthogonal by Löwdin's method, and our own script averages over energy, so counts and shares are approximate.", "A shell's centre is the mean energy of the middle 80% of its filled states, over all its element's atoms, and its marks are the means around their 10% and 90% points. Its count includes its share of the bonds, so a formally empty shell has one too.", "Energies are from the valence-band top, and states are counted down to −17 eV. A shell may have gaps between its marks, so its centre is a mean and needn't be a level. Weight in a distant band can pull a mark far out, and the centre too.", "The shares of the highest filled and the lowest empty state are means over any states that are degenerate with them. Those within 0.3 eV can differ, since a flatter band nearby can outweigh that state.", "The rest of the states lies in shells that aren't named, such as most elements' outer s, or in no orbital, as between the atoms.", "These states are calculated without spin–orbit coupling, which would split Sb 5p.", "The remaining notes are on the crystal's structure and ground state.", "The gap in r²SCAN is typically 20 to 30% too narrow, by our tests.", "With spin–orbit coupling a gap in r²SCAN is usually too narrow, so it needn't be nearer the real one than the gap without."], "values": {"filled_shells": {"Al 3p": {"electrons_per_atom": 1.7, "centre_eV": null, "lower_mark_eV": null, "upper_mark_eV": -1.2}, "Sb 5s": {"electrons_per_atom": 1.4, "centre_eV": -9.09, "lower_mark_eV": -9.6, "upper_mark_eV": -5.4}, "Sb 5p": {"electrons_per_atom": 3.7, "centre_eV": -2.12, "lower_mark_eV": -5.1, "upper_mark_eV": -0.4}, "As 4s": {"electrons_per_atom": 1.4, "centre_eV": -10.9, "lower_mark_eV": -11.7, "upper_mark_eV": -7.7}, "As 4p": {"electrons_per_atom": 3.9, "centre_eV": -2.73, "lower_mark_eV": -5.3, "upper_mark_eV": -1.0}}, "shares_within_0.3_eV_of_the_valence_band_top_percent": {"As 4p": 56, "Sb 5p": 27, "Al 3p": 14, "the rest": 2}, "shares_within_0.3_eV_of_the_conduction_band_bottom_percent": {"Al 3p": 61, "As 4s": 17, "Sb 5s": 4, "As 4p": 3, "the rest": 15}, "shares_of_the_highest_filled_state_percent": {"As 4p": 58, "Sb 5p": 28, "Al 3p": 11, "the rest": 2}, "shares_of_the_lowest_empty_state_percent": {"Al 3p": 61, "As 4s": 20, "Sb 5s": 4, "the rest": 15}}, "structure": {"cell": {"a": 11.485}, "sites": [["Al", "16e", 0.13, 0.13, 0.13], ["Al", "16e", 0.6246, 0.6246, 0.6246], ["Sb", "4a", 0, 0, 0], ["As", "4b", 0.5, 0.5, 0.5], ["As", "24g", 0.5004, 0.25, 0.25]], "relaxed_in": "r²SCAN", "starting_structure": "an ordered model of a disordered alloy, made by putting other elements into a structure from the Materials Project or the Crystallography Open Database and relaxing it with the learned potential PET-OMat"}, "ground_state": {"method": "r²SCAN", "program": "our DFT code", "energy_above_hull_meV_per_atom": 20, "magnetic_order": "none"}, "notes_on_the_results": {"notes": ["Part of Al 3p lies far down, among the s bands, which pull its lower mark down to −11.0 eV, and can pull its centre too, which comes out at −4.31 eV, so neither is given as a value."]}, "run_times": {"this_property": ["Our DFT code, r²SCAN single point with density of states (16 atoms, 4×4×4 k-mesh, 9×9×9 k-mesh for the density of states): 18 s on 16 vCPUs (AMD EPYC)."]}}